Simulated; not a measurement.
{"formula": "Ba3LaBiS6", "space_group": "R-3c", "property": "spin–orbit splittings at the band edges", "method": {"name": "r²SCAN with spin–orbit coupling", "program": "dft", "known_error": "In our tests on 11 semiconductors with no atom heavier than tellurium, r²SCAN's split-off energies were typically 5% under the measured ones (in Carrier and Wei, arXiv:cond-mat/0403409), while its gaps are usually too narrow, and its spin splittings have had only one test against measurement (Sakano et al., arXiv:1205.3005)."}, "notes": ["The bands, and so the gap, were made self-consistent with spin–orbit coupling, with no atom moved.", "The crystal has an inversion, which with time reversal keeps every level twofold, so no band's spins are split.", "The remaining notes are on the crystal's structure and ground state.", "Without spin–orbit coupling, the gap in r²SCAN+rVV10 of a compound of Pb, Bi or Po can be far wider than the real one, as it is in PbTe and Bi₂Te₃.", "With spin–orbit coupling a gap in r²SCAN+rVV10 is usually too narrow, so it needn't be nearer the real one than the gap without."], "caution": "Some of these results are doubtful; see the notes after them.", "values": {"r²SCAN_gap_without_the_coupling_eV": 2.35, "r²SCAN_gap_with_the_coupling_eV": 2.15, "valence_top_at": "Γ", "conduction_bottom_at": "Γ", "valence_spin_splitting_meV": 0, "valence_spin_splitting_coefficient_α_eV_Å": 0, "conduction_spin_splitting_meV": 0, "conduction_spin_splitting_coefficient_α_eV_Å": 0}, "structure": {"cell": {"a": 12.252, "c": 14.537}, "sites": [["Ba", "18e", 0.3806, 0, 0.25], ["La", "6a", 0, 0, 0.25], ["Bi", "6b", 0, 0, 0], ["S", "36f", 0.0273, 0.1911, 0.3822]], "relaxed_in": "r²SCAN+rVV10", "starting_structure": "a guess, made by putting other elements into another crystal's structure, and relaxing or resizing it with learned potentials"}, "ground_state": {"method": "r²SCAN+rVV10", "program": "dft", "energy_above_hull_meV_per_atom": 0, "magnetic_order": "none"}, "notes_on_the_results": {"notes": ["Without the coupling, the conduction edge at Γ has three levels within 302 meV. With it, the second pair of levels there lies 219 meV higher than the first, and the third 525 meV higher. The closest fit to one threefold level has a split-off energy of 356 meV, with the reverse of the coupling's sign in p orbitals. That doesn't count as a value, since they may be unrelated f levels of La.", "Without the coupling, the valence edge isn't a threefold level that lies clear of the other bands, so it gets no split-off energy."]}, "run_times": {"this_property": ["r²SCAN single point, 2 runs (22 atoms): 15 s (3×3×3 k-mesh) and 26 s (80 k-points) on 4 vCPUs (AMD EPYC).", "r²SCAN single point with band energies, 3 runs (22 atoms, 3×3×3 k-mesh): from 10 s (bands at 12 k-points) to 13 s (bands at 15 k-points) on 16 vCPUs (AMD EPYC), summing to 36 s.", "r²SCAN+SOC single point with band energies (22 atoms, 3×3×3 k-mesh, with a search for the band edges over many further k-points): 36 s on 16 vCPUs (AMD EPYC).", "Together these used 22 vCPU-minutes."]}}